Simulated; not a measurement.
{"formula": "BaAg2Bi2", "space_group": "P4/nmm", "property": "Bader charges", "method": {"name": "r²SCAN+rVV10, with Bader's analysis of the density", "program": "our DFT code", "known_error": "In our tests on over 100 crystals, our DFT code's and VASP's mean charges of an element differed by 0.01 e in the median, and by about 0.3 e at most, in perchlorates, where our DFT code's match a calculation with all the electrons."}, "notes": ["Sites are numbered by element in the order of the structure's list, and are given only where an element's atoms differ by 0.05 e or more.", "A Bader charge is not an oxidation state: in a salt it's usually smaller, and in an alloy it also counts how the atoms share the space.", "Our own script averages the atoms' charges, and gives any maximum of the density on a bond between two like atoms of a non-metal or metalloid to those atoms.", "Electrons between the atoms, as in an electride, count as an atom's unless the density has a maximum there.", "The values leave out spin–orbit coupling."], "caution": "The crystal's structure or ground state is in some doubt; see the notes after the results.", "values": {"mean_charges_e": {"Ba": 1.31, "Ag": -0.27, "Bi": -0.39}, "charges_of_unlike_sites_e": {"Ag1": -0.19, "Ag2": -0.35, "Bi1": -0.22, "Bi2": -0.56}, "mean_basin_volumes_Å3": {"Ba": 29.1, "Ag": 24.0, "Bi": 33.4}}, "structure": {"origin_choice": 2, "cell": {"a": 4.889, "c": 12.046}, "sites": [["Ba", "2c", 0.25, 0.25, 0.2379], ["Ag", "2a", 0.75, 0.25, 0], ["Ag", "2c", 0.25, 0.25, 0.6375], ["Bi", "2b", 0.75, 0.25, 0.5], ["Bi", "2c", 0.25, 0.25, 0.8685]], "relaxed_in": "r²SCAN+rVV10", "starting_structure": "a calculated one from the Open Quantum Materials Database"}, "ground_state": {"method": "r²SCAN+rVV10", "program": "our DFT code", "energy_above_hull_meV_per_atom": 18, "magnetic_order": "none"}, "notes_on_the_results": {"notes": ["The remaining notes are on the crystal's structure and ground state.", "Learned potentials relaxed some other structures of this formula and put them higher, and DFT didn't calculate them, so one may still be lower."]}, "run_times": {"this_property": ["Our DFT code, r²SCAN+rVV10 single point with Bader charges (10 atoms, 294 k-points): 25 s on 4 vCPUs (AMD EPYC)."]}}